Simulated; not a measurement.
{"property": "capture of carriers at a defect's level", "host": "monoclinic HfO₂", "formula": "HfO2", "space_group": "P2_1/c", "defect": "Nb on a site of Hf next to Sc on a site of Hf", "symbol": "Nb_Hf–Sc_Hf", "level": "(+1/0)", "series": ["Capture at the levels of Nb_Hf–Sc_Hf in monoclinic HfO₂", "Capture at the (+1/0) level of Nb_Hf in monoclinic HfO₂, alone and with a neighbouring defect", "Capture at the (+1/0) level of Sc_Hf in monoclinic HfO₂, alone and with a neighbouring defect"], "method": "Every value is calculated by DFT, and not measured, in our plane-wave PAW DFT code. Each is under its method's name: the screened hybrid HSE06; DD-r²SCAN, which is r²SCAN with a share of 1/ε∞ = 0.22 of unscreened exact exchange; the middle-range hybrid HISS; or plain r²SCAN, whose gap is too narrow. The cell has 144 sites, on r²SCAN's lattice, with one mean-value k-point and smooth cutoffs centred on 510 eV (HSE06 and HISS) and 540 eV (DD-r²SCAN and r²SCAN). Each charge's start came from a search of many sites, shapes and spins in r²SCAN and HSE06, on an earlier build. HSE06 relaxed those starts. To find two states that a downhill path joins, one charge's structure is then given the other charge and relaxed. Each method relaxed both states at those spins, and followed each along the line through the minima, with closed shells kept unpolarised. Lower electronic states were searched for at both minima's structures, and not at the other points. The points take a looser SCF tolerance than the default, which moved a test's energy by under 0.2 meV. Where the carrier leaves its orbital on the defect, the difference of the two curves is extended as a straight line. Levels have Kumagai and Oba's correction (Phys. Rev. B 89, 195205), and count from that method's own band edges. The ions beyond the cell are added, as a second vibration that a point charge displaces, to the relaxation energies, Huang–Rhys factors, light, barriers and cross-sections. Cross-sections follow Alkauskas, Yan and Van de Walle (Phys. Rev. B 90, 075202), on each method's anharmonic curves. All take HSE06's electron–phonon coupling with the bands within 26 meV of the edge, uncorrected for the cell's charge, and a point charge's Sommerfeld factor at HSE06's harmonic mean mass. That analysis is by our own code. There is no spin–orbit coupling, dispersion term, vibrational entropy or narrowing of the gap by vibrations.", "lab_check": {"result": "This kind missed most of the marks that were set before it was compared with measurements. Only its levels passed. The figures are HSE06's, mostly for Si, Ge and GaN, and no gate oxide or silicon nitride was checked.", "levels": "Passed in HSE06 and DD-r²SCAN, and missed in the other two. 55 of 57 were found, and missed by 0.13 eV on average (10% of the gap), and by up to 0.67. DD-r²SCAN's missed by 0.13, HISS's by 0.18 and r²SCAN's by 0.28. Differences within a host missed by 0.14 eV, which is 90% of their mean size, though those over 0.2 eV had the right sign in 93% of pairs. The only three in oxides (Ga₂O₃ and ZnO) were all about 0.4 eV too shallow (34 to 71% of their depth). HSE06's gaps of GaN and AlN are 8% too narrow, and the other hybrids' 5 to 16% too wide. Oxides' gaps may be further off.", "relaxation_energies": "Missed. 20 were too large by 0.17 eV on average (53% of the measured mean), as an offset and not a factor, and the other hybrids' were larger still. In GaN about 0.07 eV of that comes from how the measured ones are defined. Changes within a host were good to 28%, and those over 0.1 eV had the right sign in 96% of pairs. Ten phonon energies were 37% too low, largely as they leave out the ions beyond the cell.", "light": "Missed. All 16 energies were too low, by 0.45 eV on average (17%; DD-r²SCAN's missed by 12% and HISS's by 11%) and by up to 1.3 in ZnO, though changes over 0.2 eV within a host all had the right sign. Ten widths in GaN were within 11% on average, but their order was unreliable.", "cross_sections": "Missed badly. 30 of 44 got a value. The 16 that release under three times their relaxation energy were off by a median factor of 10, and by up to 10⁵. The other 14 were off by a median factor of about 6,000, and by up to 10¹⁰ or more, nearly all too low, as were all 7 at attractive centres.", "barriers": "Missed. The cross-sections' own had a value for only 11, which missed by 0.02 eV on average, or as much as their size. Of the 16 classical barriers on the curves, 8 were under 0.1 eV, and the rest were 0.12 to 2.3 eV. So a high barrier or a small cross-section here doesn't show that the real capture is slow."}, "known_error": "A random sample, of 69 levels of 25 defects, was repeated in HSE06 in a cell about twice as large, at one k-point. In gaps over 2 eV the levels moved by 0.3% of the gap on average, the relaxation energies by 1.5% of their mean and the barriers by 5% of theirs. In narrower gaps those were 1.3%, 7% and 27%, the last mostly in a few cases. Cross-sections typically moved under twofold, but at worst by over 10⁵ (in Ge). By the later, fuller set of those repeats, about one in nine distances between the minima, and one in seven Huang–Rhys factors, moved by 10% or more. Searching 26 crossings in all coordinates changed their barriers by about 20% of their mean, and lowered 5 by over 0.1 eV. In a small cell, VASP's HSE06 repeated 172 sums of the two relaxation energies to 0.3% of their mean in the wider gaps, and to 0.5% in the narrower. In one more it ended in another electronic state, and was 55% higher. A barrier that rests on an extended curve is rough. Searching 61 defects again, with three times the random moves, found a lower state at 7 of their 183 stable charges (4%).", "definitions": "Q is the mass-weighted distance along the straight line from the higher charge's minimum (x = 0) to the lower's (x = 1). A charge's relaxation energy is its energy at the other's structure above its own minimum. Its phonon energy is from the cell's curvature along Q about that minimum, and its Huang–Rhys factor counts the phonons in its relaxation. A barrier on the curves is the least classical energy at which the two states meet, with the carrier at its band's edge. Tunnelling or a crossing off the line can make a real activation energy far lower, and a repulsive centre's field adds to it. Marcus's is (released − λ)²/4λ, for the mean relaxation energy λ, where the two are within twofold. A capture is inverted if it releases more than the final charge's relaxation energy. Light's energies are vertical ones, between the level and that band's edge. They're given where they lie in the gap and both charges keep the carrier on the defect, and don't show that it glows. A width is at half height, for a Gaussian. It takes one vibration along the line for all those in the cell, and so is narrower than they would give wherever soft and stiff ones both take part. A cross-section is for direct capture by many phonons alone, into one final structure, and is the coefficient over √(3kT/m), with the density-of-states mass. It leaves out capture through excited or hydrogen-like states, other vibrations, Auger capture and light, so a real one can be far larger. The carrier is taken to be in its band, though many oxides trap holes by themselves. A host's atom between the sites, with an empty site beside it, has sometimes just swung aside by about 1 Å, with its bonds whole. A small v is a vacancy.", "notes_with_values_in_HSE06_unless_they_name_another_method": ["In this host HSE06 traps a hole with no defect, about 0.11 eV from its band's edge. So a defect binds one only by as much as its level is deeper than that.", "Some of these results are doubtful; see the notes after them."], "band_gap_eV": {"HSE06": 5.72, "DD-r²SCAN": 6.58, "HISS": 6.58, "r²SCAN": 4.59}, "level_above_valence_band_eV": {"HSE06": 0.38, "DD-r²SCAN": 0.86, "HISS": 0.9}, "distance_between_the_minima_u½Å": {"HSE06": 3.01, "DD-r²SCAN": 3.13, "HISS": 3.22}, "longest_move_of_an_atom_Å": {"HSE06": 0.15, "DD-r²SCAN": 0.16, "HISS": 0.17}, "part_of_each_relaxation_energy_from_ions_beyond_the_cell_eV": 0.28, "states": [{"charge": 1, "net_spin_μB": 1, "structure_in_HSE06": "One Nb lies on a 7-fold site of Hf, with 7 O at 1.88 to 2.28 Å. One Sc lies on a 7-fold site of Hf, with 7 O at 2.11 to 2.28 Å. Those two atoms are 3.87 Å apart.", "relaxation_is_a_rough_one_from_an_extended_curve_in": "HSE06, DD-r²SCAN and HISS", "relaxation_energy_eV": {"HSE06": 1.07, "DD-r²SCAN": 1.14, "HISS": 1.38}, "phonon_energy_meV": {"HSE06": 28, "DD-r²SCAN": 29, "HISS": 30}, "Huang_Rhys_factor": {"HSE06": 32.0, "DD-r²SCAN": 33.0, "HISS": 40.0}}, {"charge": 0, "net_spin_μB": 0, "structure_in_HSE06": "One Nb lies on a 7-fold site of Hf, with 7 O at 1.87 to 2.28 Å. One Sc lies on a 7-fold site of Hf, with 7 O at 2.05 to 2.27 Å. Those two atoms are 3.87 Å apart.", "relaxation_energy_eV": {"HSE06": 1.3, "DD-r²SCAN": 1.39, "HISS": 1.48}, "phonon_energy_meV": {"HSE06": 32, "DD-r²SCAN": 32, "HISS": 32}, "Huang_Rhys_factor": {"HSE06": 36.0, "DD-r²SCAN": 38.0, "HISS": 40.0}}], "electron_capture": {"reaction": "Nb_Hf–Sc_Hf(+1) + e⁻ → Nb_Hf–Sc_Hf(0)", "centre": "attractive", "energy_released_eV": {"HSE06": 5.34, "DD-r²SCAN": 5.72, "HISS": 5.67}, "barrier_on_the_curves_eV": {"HSE06": "over 2.5", "DD-r²SCAN": "over 2.5", "HISS": "over 2.5"}, "Marcus's_barrier_eV": {"HSE06": "over 2.5", "DD-r²SCAN": "over 2.5", "HISS": "over 2.5"}, "emitted_light_eV": {"HSE06": 4.04, "DD-r²SCAN": 4.33, "HISS": 4.19}, "its_width_at_0_K_eV": {"HSE06": 0.56, "DD-r²SCAN": 0.56, "HISS": 0.57}, "doubts_on_the_cross_section": "In HSE06 the capture releases over three times its relaxation energy, where one vibration gives far too little, and other routes usually take over. An attractive centre often captures much faster through its hydrogen-like states.", "direct_multiphonon_cross_section_at_300_K_cm²": {"HSE06": "under 1e-24", "DD-r²SCAN": "under 1e-24", "HISS": "under 1e-24"}, "in_HSE06": {"coupling_eV_per_u½Å": 0.0072, "coupling_taken_at": "Nb_Hf–Sc_Hf(+1)", "Sommerfeld_factor_at_300_K": 10.0}}, "hole_capture": {"reaction": "Nb_Hf–Sc_Hf(0) + h⁺ → Nb_Hf–Sc_Hf(+1)", "centre": "neutral", "energy_released_eV": {"HSE06": 0.38, "DD-r²SCAN": 0.86, "HISS": 0.9}, "barrier_rests_on_an_extended_curve_in": "HSE06, DD-r²SCAN and HISS", "barrier_on_the_curves_eV": {"DD-r²SCAN": 0.02, "HISS": 0.04}, "Marcus's_barrier_eV": {"HSE06": 0.14, "DD-r²SCAN": 0.03, "HISS": 0.05}, "absorbed_light_that_frees_the_carrier_eV": {"HSE06": 1.68, "DD-r²SCAN": 2.25, "HISS": 2.38}, "doubts_on_the_cross_section": "A value over 1.4e-14 cm² passes what s-wave scattering allows at 300 K, so it only shows that the capture is very fast.", "direct_multiphonon_cross_section_at_300_K_cm²": {"HSE06": 1.2e-15, "DD-r²SCAN": 6.4e-14, "HISS": 2.4e-14}, "its_range_among_the_hybrids_in_decades": 1.7, "in_HSE06": {"coupling_eV_per_u½Å": 0.061, "coupling_taken_at": "Nb_Hf–Sc_Hf(+1)", "Sommerfeld_factor_at_300_K": 1.0, "coefficient_at_300_K_cm³_per_s": 7.7e-09, "cross_section_cm²": {"150 K": 2.5e-16, "450 K": 2.5e-15}, "its_activation_energy_near_300_K_eV": 0.06}}, "agreement_between_methods": {"the_level_lies": {"in the gap's lower half": "HSE06, DD-r²SCAN and HISS"}, "the_lower_barrier_on_the_curves_is": {"the hole's": "HSE06, DD-r²SCAN and HISS"}, "the_electron's_capture_is": {"inverted": "HSE06, DD-r²SCAN and HISS"}, "the_hole's_capture_is": {"not inverted": "HSE06, DD-r²SCAN and HISS"}, "range_of_λ_among_the_hybrids_as_percent_of_its_mean": 18}, "atoms_in_HSE06": {"orbital_that_takes_the_carrier": "By Löwdin's projections at x = 0.5 and one k-point, which can make like atoms differ, it has 57% on O10 (mostly p), 8% on O13 (mostly p), 7% on O7 (mostly p) and 6% on O14 (mostly p), and 6% on the half of the atoms that is furthest from the defect.", "bonds_and_near_distances_that_change_most_Å_from_+1_to_0": ["O10–Sc1 2.183 → 2.050", "Hf1–O10 2.233 → 2.100", "O10–Hf2 2.150 → 2.022", "O8–Sc1 2.139 → 2.266", "O15–Hf2 2.182 → 2.275", "O16–Hf2 2.083 → 2.176"], "columns": "atom | place at x = 0, in Å from the defect's middle | move to x = 1, in Å | moments at x = 0 and 1, in μB | Bader charges likewise", "nearest_atoms": ["Nb1 | -1.48 -1.23 0.23 | -0.01 0.00 -0.01 | 0.00 0.00 | 2.94 2.94", "Sc1 | 1.48 1.23 -0.23 | -0.08 0.10 0.04 | 0.01 0.00 | 2.19 2.18", "O1 | -0.38 0.14 -0.44 | -0.02 0.00 0.00 | 0.01 0.00 | -1.24 -1.24", "O2 | 0.11 -2.33 0.51 | -0.01 0.00 0.00 | 0.00 0.00 | -1.29 -1.29", "O3 | -2.13 -2.66 -1.09 | 0.00 0.00 0.00 | 0.00 0.00 | -1.36 -1.36", "O4 | -0.80 -0.64 2.08 | 0.00 0.00 0.00 | 0.00 0.00 | -1.31 -1.32", "O5 | -3.01 -0.18 1.17 | 0.00 -0.01 0.00 | 0.00 0.00 | -1.36 -1.36", "O6 | 2.05 -0.19 1.23 | -0.02 0.02 0.01 | 0.00 0.00 | -1.40 -1.41", "O7 | 0.59 2.03 -1.98 | 0.02 -0.06 -0.09 | 0.05 0.00 | -1.33 -1.35", "O8 | 2.49 -0.25 -1.40 | 0.00 0.00 0.00 | 0.00 0.00 | -1.40 -1.40", "O9 | 2.98 2.43 -1.19 | -0.01 0.02 0.00 | 0.00 0.00 | -1.41 -1.41", "O10 | 0.10 2.72 0.58 | 0.09 0.10 -0.03 | 0.76 0.00 | -0.85 -1.35", "O11 | -2.62 -0.23 -1.37 | -0.01 -0.01 0.00 | 0.00 0.00 | -1.38 -1.38", "O12 | -2.58 -2.79 1.45 | 0.00 -0.01 0.00 | 0.00 0.00 | -1.39 -1.39", "Hf1 | 0.99 3.52 2.46 | -0.04 -0.06 -0.06 | 0.00 0.00 | 2.77 2.77", "O13 | -0.22 1.98 3.05 | -0.01 -0.01 0.09 | 0.08 0.00 | -1.32 -1.36", "Hf2 | -1.62 3.96 0.25 | 0.14 -0.06 0.01 | 0.01 0.00 | 2.76 2.77", "O14 | -0.31 5.32 -0.49 | -0.03 0.10 0.01 | 0.04 0.00 | -1.35 -1.36", "O15 | -2.67 4.97 -1.38 | 0.02 -0.02 -0.01 | 0.00 0.00 | -1.41 -1.41", "O16 | -3.10 5.05 1.23 | 0.03 -0.02 0.00 | 0.00 0.00 | -1.40 -1.41"]}, "curves_in_HSE06": {"columns": "x | Q in u½Å | the cell's energy in eV above its own minimum, of Nb_Hf–Sc_Hf(+1) | of Nb_Hf–Sc_Hf(0). Brackets mark a point that the curve leaves out, as one charge's electrons are changing their state there or before it, and a dash one that wasn't obtained.", "points": ["-1.69 | -5.09 | 2.602 | 6.819", "-1.25 | -3.75 | 1.402 | 4.843", "-0.82 | -2.47 | 0.605 | 3.251", "-0.42 | -1.26 | 0.154 | 2.006", "0.00 | 0.00 | 0.000 | 1.019", "0.25 | 0.75 | 0.051 | 0.581", "0.50 | 1.50 | 0.191 | 0.262", "0.75 | 2.26 | (0.359) | 0.066", "1.00 | 3.01 | (0.413) | 0.000", "1.36 | 4.10 | (0.550) | 0.146", "1.74 | 5.22 | (0.985) | 0.609", "2.11 | 6.34 | (1.754) | 1.409", "2.49 | 7.49 | (2.921) | 2.609"]}, "host_crystal": {"primitive_cell_Å": ["5.1136 0.0000 -0.0068", "0.0000 5.1816 0.0000", "-0.8647 0.0000 5.2237"], "supercell_matrix": [[-1, 2, -1], [1, 2, 1], [2, -1, -1]], "nearest_image_Å": 12.4, "means_over_directions_in_r²SCAN": {"optical_permittivity": 4.55, "static_permittivity": 17.6, "mean_longitudinal_optical_phonon_meV": 83}, "masses_of_one_band_and_valley_in_HSE06": {"electron": {"density_of_states": 1.6, "harmonic_mean": 1.3}, "hole": {"density_of_states": 3.1, "harmonic_mean": 2.7}}}, "notes_on_the_results": {"notes_with_values_in_HSE06_unless_they_name_another_method": ["In r²SCAN a carrier spread over the cell on relaxing, so there are no values.", "With no defect, this host traps two holes in HSE06 as an O–O bond, and this level is little deeper than that, if at all. "]}, "run_times": ["HSE06 relaxation and search for lower electronic states in our DFT code, 3 runs (144 atoms): 30 to 37 s each on one H100.", "HSE06 in our DFT code: both charges' relaxations, the points of both curves, and the searches for lower electronic states (144 atoms): 266 s on one H100.", "HSE06 relaxation of the perfect supercell, and band edges in the primitive cell, in our DFT code (144 atoms): 19 s on one H200.", "HSE06 electron–phonon couplings with the band edges in our DFT code (144 atoms): 129 s on one H100.", "DD-r²SCAN in our DFT code: both charges' relaxations, the points of both curves, and the searches for lower electronic states (144 atoms): 333 s on one H100.", "DD-r²SCAN relaxation of the perfect supercell, and band edges in the primitive cell, in our DFT code (144 atoms): 17 s on one H200.", "HISS in our DFT code: both charges' relaxations, the points of both curves, and the searches for lower electronic states (144 atoms): 421 s on one H100.", "HISS relaxation of the perfect supercell, and band edges in the primitive cell, in our DFT code (144 atoms): 49 s on one H200.", "r²SCAN in our DFT code: both charges' relaxations, the points of both curves, and the searches for lower electronic states (144 atoms): 1,084 s on 32 vCPUs (AMD EPYC 9755).", "r²SCAN relaxation of the perfect supercell, and band edges in the primitive cell, in our DFT code (144 atoms): 20 s on 32 vCPUs (AMD EPYC)."]}